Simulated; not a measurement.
{"formula": "Na2Mg2FeH8", "space_group": "Pbam", "property": "relaxed structure and formation energy", "method": {"name": "r²SCAN", "program": "dft", "known_error": "On compounds other than oxides and halides in our tests, it missed measured formation enthalpies by 0.06 eV per atom and volumes by 1.6% on average. Its competing phases and elements may have used any of our builds. Put on one zero, their energies agreed within 0.13 meV per atom in nine of ten, but about one magnetic run in fifty ended in another state."}, "notes": ["A learned potential took the relaxation's first steps, and DFT finished it. No distortion of lower symmetry was looked for, except any that an order of spins or orbitals brings, so the crystal may be unstable against one.", "The hull is built from a list of measured and predicted phases of these elements, in the same method. Most of those were relaxed by a learned potential and then loosely by DFT, which in a few left the potential's cell as it was.", "In our tests the cohesive energies of 22 transition metals missed by 0.4 eV per atom on average, and a compound carries its elements' errors in proportion.", "The formation energy leaves out zero-point energy, which matters with so much hydrogen.", "A label such as H1 counts that element's sites, in the structure's order.", "Our list of phases has no other structure of this formula, so none was compared.", "The gap in r²SCAN is typically 20 to 30% too narrow, by our tests."], "values": {"formation_energy_eV_per_atom": -0.315, "energy_above_hull_meV_per_atom": 0, "cohesive_energy_eV_per_atom": 2.54, "band_gap_eV": 2.36, "gap_is_direct": false, "least_direct_gap_eV": 2.45, "density_g_per_cm3": 2.08, "volume_Å3_per_atom": 9.74, "magnetic_order": "none", "dimensions_of_bonding": 3, "is_polar": false, "nearest_neighbours_Å": {"Fe–H": 1.57, "Mg–H": 1.91, "Na–H": 2.31}, "neighbours": {"Na": "9 H at 2.31 to 2.79 Å", "Mg": "8 H at 1.91 to 2.22 Å", "Fe": "6 H (4 at 1.57 and 2 at 1.59 Å) [FeH₆ octahedron, angles 87 to 93°]", "H1": "1 Fe at 1.59 Å, 2 Mg at 2.22 Å and 3 Na (1 at 2.34, 1 at 2.45 and 1 at 2.79 Å)", "H2": "2 Mg at 1.91 and 1.93 Å (150° apart) and 2 Na at 2.50 Å", "H3": "1 Fe at 1.57 Å, 2 Mg at 2.13 and 2.16 Å and 2 Na at 2.31 and 2.48 Å"}, "shortest_distances_of_other_pairs_Å": {"Mg–Fe": 2.63, "Mg–Mg": 2.84, "Na–Fe": 3.03, "Na–Na": 3.06, "Na–Mg": 3.29}, "lowest_mixture_of_other_formulas": [{"formula": "Mg2FeH6", "space_group": "Fm-3m", "share_of_atoms": 0.692, "formation_energy_eV_per_atom": -0.32, "structure_is_from": "the Materials Project"}, {"formula": "NaH", "space_group": "Fm-3m", "share_of_atoms": 0.308, "formation_energy_eV_per_atom": -0.288, "structure_is_from": "the Materials Project"}], "energy_above_that_mixture_meV_per_atom": -5}, "structure": {"cell": {"a": 5.243, "b": 10.894, "c": 4.435}, "sites": [["Na", "4g", 0.0007, 0.3598, 0], ["Mg", "4h", 0.0371, 0.129, 0.5], ["Fe", "2a", 0, 0, 0], ["H", "4g", 0.0336, 0.1454, 0], ["H", "4h", 0.1449, 0.7191, 0.5], ["H", "8i", 0.216, 0.9882, 0.2436]], "relaxed_in": "r²SCAN", "before_relaxation": {"source": "a calculated one from the Materials Cloud three-dimensional crystals database, as copied in the data set Massive Atomic Diversity", "space_group": "Pbam", "cell": {"a": 5.238, "b": 10.973, "c": 4.411}, "sites": [["Na", "4g", 0.002, 0.3592, 0], ["Mg", "4h", 0.0354, 0.1285, 0.5], ["Fe", "2a", 0, 0, 0], ["H", "4g", 0.0284, 0.1439, 0], ["H", "4h", 0.142, 0.7181, 0.5], ["H", "8i", 0.2182, 0.9897, 0.2421]]}}, "notes_on_the_results": {"notes": ["Through its 9 H, Na shares faces with 1 Na, 2 Mg and 2 Fe, edges with 2 Na and 4 Mg, and corners with 4 Na, 4 Mg and 1 Fe. Through its 8 H, Mg shares faces with 2 Na, 1 Mg and 2 Fe, edges with 4 Na, and corners with 4 Na and 4 Mg. Through its 6 H, Fe shares faces with 4 Na and 4 Mg, and corners with 2 Na.", "The formation energy is relative to bcc Na, hcp Mg, ferromagnetic bcc Fe and H₂ molecules.", "The relaxed crystal is itself among the listed phases, one from OQMD.", "No moments survive from a start with parallel spins.", "The band gap is indirect, from Γ to the zone-boundary point k = (0.5, 0.5, 0.5). The least direct gap lies at the zone-boundary point k = (0.5, 0.5, 0.5). Here k is in the reciprocal axes of the conventional cell."]}, "run_times": {"relaxation_and_ground_state": ["The learned potential PET-OMat, first guess at the structure, which DFT may not use (26 atoms): 8 s on 4 vCPUs (Intel Xeon).", "r²SCAN single point (26 atoms, 48 k-points, spin-polarised): 18 s on 4 vCPUs (AMD EPYC).", "r²SCAN single point (26 atoms, 168 k-points): 6 s on 16 vCPUs (AMD EPYC).", "r²SCAN relaxation (26 atoms, 48 k-points, 6 steps): 7 s on 16 vCPUs (AMD EPYC).", "r²SCAN single point with band energies (26 atoms, 48 k-points, bands at 79 k-points): 10 s on 16 vCPUs (AMD EPYC).", "r²SCAN single point with band energies (26 atoms, 48 k-points, bands at 8 k-points): 12 s on 4 vCPUs (AMD EPYC).", "Together these used 8.7 vCPU-minutes."]}}